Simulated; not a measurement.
{"formula": "RbRuCl6", "space_group": "R-3m", "property": "altermagnetism and spin splitting", "method": {"name": "r²SCAN+rVV10", "program": "dft", "known_error": "Its classing of a given order agreed with a second analysis for all 137 antiferromagnets in our tests, so it is as sure as the calculated order and structure."}, "notes": ["In the calculated order, spins are opposed in all of the Ru–Ru pairs at 6.08 Å and in none at 7.76 Å. The real crystal's pattern can be another.", "The remaining notes are on the crystal's structure and ground state.", "Without a U, the gap in r²SCAN+rVV10 of a compound with moments on an open d shell can be several times too narrow.", "r²SCAN+rVV10 can choose the wrong magnetic order, or give one to a crystal that really has none."], "caution": "The crystal's structure or ground state is in some doubt; see the notes after the results.", "values": {"is_altermagnet": false, "largest_spin_moment_within_a_sphere_μB": 1.75}, "structure": {"cell": {"a": 9.354, "c": 8.361}, "sites": [["Rb", "3a", 0, 0, 0], ["Ru", "3b", 0, 0, 0.5], ["Cl", "18h", 0.1158, 0.8842, 0.6598]], "relaxed_in": "r²SCAN+rVV10", "starting_structure": "a calculated one, made by putting other elements into a structure from the Materials Project or the Crystallography Open Database and relaxing it with the learned potential PET-OMat"}, "ground_state": {"method": "r²SCAN+rVV10", "program": "dft", "energy_above_hull_meV_per_atom": 25, "magnetic_order": "antiferromagnetic"}, "notes_on_the_results": {"notes": ["It isn't an altermagnet, since a translation takes one spin's atoms to the other's, which makes the two spins' bands the same at every k-point. None of the orders that were searched is one.", "The remaining notes are on the crystal's structure and ground state.", "The crystal lies 25 meV per atom above another structure of this formula, one from our own calculations in space group C2/c.", "The ground state leaves out spin–orbit coupling, which is strong on Ru, and can change or remove the moments, and with them the order and any gap."]}}